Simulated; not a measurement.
{"material": "amorphous Zr₄₅Ti₂₇Ta₂₁Lu₇ oxide", "nominal_atomic_percent": {"Lu": 2.28, "O": 67.43, "Ta": 6.84, "Ti": 8.79, "Zr": 14.66}, "how_its_cells_were_made": "The learned potential PET-MAD-S 1.6 cooled 6 melts of about 102 atoms (starting temperature 3600 to 4000 K) at 78 to 89 K/ps, with its pressure corrected to DFT's, to 45% of their starting temperature, and then to 300 K in a few ps. VASP, in r²SCAN+rVV10 without spin, then relaxed each glass's atoms and volume at 0 K. Springs kept the hot anions from pairing. So fast a quench leaves more disorder than a real glass has, and the composition may really crystallise or unmix.", "cell": "Number 4 of 6. One cell's values scatter about the glass's.", "atoms_in_the_cell": {"Lu": 3, "O": 70, "Ta": 7, "Ti": 9, "Zr": 15}, "structure": {"method": "A learned potential's quench, last relaxed in r²SCAN+rVV10 by our DFT code.", "cubic_cell_side_angstrom": 10.919, "positions_angstrom": {"Lu": [[6.36, 8.18, 10.46], [4.12, 0.23, 3.62], [8.8, 4.8, 3.07]], "O": [[10.7, 6.79, 0.08], [4.89, 7.69, 1.22], [6.35, 0.75, 3.58], [0.96, 3.57, 7.95], [0.48, 2.85, 0.04], [6.64, 4.75, 9.15], [6.66, 9.7, 8.69], [0.44, 9.35, 10.37], [4.63, 9.81, 10.31], [9.37, 4.52, 0.98], [0.63, 7.82, 2.9], [8.94, 3.52, 9.49], [5.59, 4.86, 3.03], [2.1, 1.12, 3.22], [0.93, 5.33, 5.65], [2.89, 9.64, 2.53], [0.39, 10.78, 6.82], [5.47, 2.86, 7.95], [10.0, 1.73, 4.77], [2.43, 9.3, 8.55], [9.59, 2.59, 7.3], [7.05, 4.84, 6.64], [0.18, 0.45, 1.52], [8.06, 10.72, 5.8], [9.88, 7.35, 5.38], [7.29, 8.67, 1.53], [1.43, 0.96, 9.13], [9.86, 9.16, 1.64], [5.04, 7.5, 9.01], [6.95, 2.21, 5.86], [2.41, 8.31, 0.39], [7.35, 7.38, 6.93], [9.88, 5.7, 7.32], [7.41, 0.62, 0.38], [9.83, 0.34, 9.19], [1.83, 6.4, 7.98], [8.49, 8.97, 10.24], [9.01, 6.92, 2.45], [0.02, 5.01, 3.04], [7.72, 6.47, 10.85], [4.13, 5.0, 8.45], [4.79, 8.22, 6.67], [4.86, 5.83, 5.68], [1.79, 3.29, 2.15], [3.12, 3.09, 9.58], [4.0, 0.71, 8.24], [9.22, 4.44, 5.15], [5.34, 9.32, 4.27], [2.68, 0.52, 0.51], [1.67, 7.7, 5.53], [3.06, 4.73, 3.9], [7.44, 5.97, 4.42], [5.45, 10.69, 6.56], [0.1, 8.24, 8.1], [4.45, 4.95, 0.29], [4.98, 1.96, 10.7], [7.4, 1.33, 8.57], [7.65, 8.57, 4.29], [4.15, 2.07, 5.22], [1.53, 2.6, 5.18], [0.16, 10.04, 3.87], [4.41, 2.3, 2.62], [7.78, 2.7, 3.05], [2.81, 10.35, 5.23], [2.16, 5.86, 1.8], [1.7, 5.37, 10.22], [6.71, 3.56, 0.5], [8.51, 10.67, 3.23], [5.28, 10.5, 1.83], [3.46, 7.2, 3.59]], "Ta": [[5.05, 3.79, 9.93], [8.18, 1.27, 4.52], [2.9, 2.92, 3.77], [9.13, 7.69, 0.7], [6.81, 9.76, 2.93], [0.67, 10.17, 8.6], [7.96, 10.84, 9.66]], "Ti": [[8.57, 6.08, 6.1], [5.2, 1.59, 6.66], [2.28, 4.7, 8.67], [8.02, 4.59, 10.69], [0.4, 6.91, 6.72], [3.38, 1.29, 9.85], [3.93, 9.24, 1.02], [1.42, 1.6, 1.31], [6.08, 4.89, 4.78]], "Zr": [[9.69, 8.61, 3.68], [10.67, 2.33, 9.09], [0.99, 9.44, 1.61], [5.57, 6.24, 7.55], [4.49, 9.59, 8.29], [7.63, 3.17, 7.79], [1.33, 7.49, 9.76], [0.62, 4.72, 1.08], [4.15, 5.95, 2.09], [0.97, 0.46, 4.99], [1.5, 6.25, 3.83], [10.82, 3.6, 5.99], [3.49, 8.46, 5.09], [6.8, 9.19, 6.06], [6.24, 1.88, 1.7]]}}, "density": {"method": "The volume that VASP's r²SCAN+rVV10 gave after the learned potential's quench.", "known_error": "It was 4% from the measured density (root mean square) in 45 oxide glasses and dense films.", "g_per_cm3": 6.01}, "thermal_conductivity": {"method": "Calculated by the harmonic theory of Allen and Feldman, in r²SCAN+rVV10 without spin, by our plane-wave PAW DFT code. That relaxed the cell's atoms again at its volume, to 0.003 eV/Å, and found its force constants by perturbation theory, at 500 eV and Γ. They were interpolated to 4×4×4 wavevectors, with the long-ranged forces of the Born charges. A mode's diffusivity sums its couplings to the others by the heat flux, and we gave that sum's delta function a Gaussian's standard deviation of 1.1 meV, which is four spacings of the lower half of the modes. The modes have Bose–Einstein statistics, and the structure is frozen at every temperature. Anharmonicity, the long free paths of sound waves, any electrons' heat and a film's interfaces are left out.", "known_error": "It usually reads low, and it failed its check on films. For about 55 bulk oxide glasses at room temperature, it gave a median 0.8 of the measured value, and 0.65 to 1.1 for eight in ten. About a quarter of those were measured as diffusivities, which we multiplied by our own heat capacities. For 19 oxide and nitride films the median was 0.8 too, but that range was 0.5 to 1.6, and it predicted the changes between one laboratory's films no better than assuming none. In–Zn and In–Ga–Zn oxides read 0.45 to 0.75, and no oxide of Hf or Zr could be checked. Other temperatures are nearly unchecked, and the cold values can be much lower still, as Si₃N₄'s was at 100 K.", "cautions": ["Some of these results are doubtful; see the notes after them."], "at_300_k_w_per_m_k": 0.94, "along_x_y_and_z_at_300_k_w_per_m_k": [0.936, 0.929, 0.954], "by_temperature_w_per_m_k": {"100 K": 0.438, "150 K": 0.628, "200 K": 0.768, "250 K": 0.868, "300 K": 0.94, "400 K": 1.03, "500 K": 1.08, "600 K": 1.11}, "notes_on_the_results": {"cautions": ["In this cell, some interpolated modes away from Γ are imaginary, and are left out."]}}, "dielectric_response": {"method": "Perturbation theory in r²SCAN+rVV10 by our DFT code, on a shifted 2×2×2 mesh, with the ions' part from the harmonic modes at Γ. One soft mode can dominate that part in a cell.", "known_error": "These weren't themselves checked against measurements. In 356 oxide cells both constants were a median 2% above those of a method in VASP, whose static constant erred by about 25% against measured oxides. That one was 1.6 to 1.8 times too high for five of nine films with much La or Zr, and only 0.4 to 0.6 of the four highest measured constants, those of Nb₂O₅, SrTa₂O₆, LaLuO₃ and a bismuth borate.", "electronic_dielectric_constant": 4.77, "static_dielectric_constant": 23.9, "mean_born_charges_e": {"Lu": 3.8, "O": -2.58, "Ta": 6.17, "Ti": 4.9, "Zr": 5.46}}, "run_times": ["r²SCAN+rVV10 relaxation, perturbation theory with a field and Allen–Feldman sums in our DFT code (104 atoms): 806 s on 16 vCPUs (AMD EPYC)."]}